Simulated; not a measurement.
{"property": "capture of carriers at a defect's level", "host": "β-Si₃N₄", "formula": "Si3N4", "space_group": "P6_3/m", "defect": "an interstitial Fe", "symbol": "Fe_i", "level": "(-1/-2)", "method": "Every value is calculated by DFT, and not measured, in our plane-wave PAW DFT code. Each is under its method's name: the screened hybrid HSE06; DD-r²SCAN, which is r²SCAN with a share of 1/ε∞ = 0.248 of unscreened exact exchange; the middle-range hybrid HISS; or plain r²SCAN, whose gap is too narrow. The cell has 168 sites, on r²SCAN's lattice, with one mean-value k-point and smooth cutoffs centred on 480 eV (HSE06 and HISS) and 510 eV (DD-r²SCAN and r²SCAN). Each charge's start came from a search of many sites, shapes and spins in r²SCAN and HSE06. HSE06 relaxed those starts. To find two states that a downhill path joins, one charge's structure is then given the other charge and relaxed. Each method relaxed both states at those spins, and followed each along the line through the minima, with closed shells kept unpolarised. Lower electronic states were searched for at both minima's structures, and not at the other points. The points take a looser SCF tolerance than the default, which moved a test's energy by under 0.2 meV. Where the carrier leaves its orbital on the defect, the difference of the two curves is extended as a straight line. Levels have Kumagai and Oba's correction (Phys. Rev. B 89, 195205), and count from that method's own band edges. The ions beyond the cell are added, as a second vibration that a point charge displaces, to the relaxation energies, Huang–Rhys factors, light, barriers and cross-sections. Cross-sections follow Alkauskas, Yan and Van de Walle (Phys. Rev. B 90, 075202), on each method's anharmonic curves. All take HSE06's electron–phonon coupling with the bands within 26 meV of the edge, uncorrected for the cell's charge, and a point charge's Sommerfeld factor at HSE06's harmonic mean mass. That analysis is by our own code. There is no spin–orbit coupling, dispersion term, vibrational entropy or narrowing of the gap by vibrations.", "lab_check": {"result": "This kind missed most of the marks that were set before it was compared with measurements. Only its levels passed. The figures are HSE06's, mostly for Si, Ge and GaN, and no gate oxide or silicon nitride was checked.", "levels": "Passed in HSE06 and DD-r²SCAN, and missed in the other two. 55 of 57 were found, and missed by 0.13 eV on average (10% of the gap), and by up to 0.67. DD-r²SCAN's missed by 0.13, HISS's by 0.18 and r²SCAN's by 0.28. Differences within a host missed by 0.14 eV, which is 90% of their mean size, though those over 0.2 eV had the right sign in 93% of pairs. The only three in oxides (Ga₂O₃ and ZnO) were all about 0.4 eV too shallow (34 to 71% of their depth). HSE06's gaps of GaN and AlN are 8% too narrow, and the other hybrids' 5 to 16% too wide. Oxides' gaps may be further off.", "relaxation_energies": "Missed. 20 were too large by 0.17 eV on average (53% of the measured mean), as an offset and not a factor, and the other hybrids' were larger still. In GaN about 0.07 eV of that comes from how the measured ones are defined. Changes within a host were good to 28%, and those over 0.1 eV had the right sign in 96% of pairs. Ten phonon energies were 37% too low, largely as they leave out the ions beyond the cell.", "light": "Missed. All 16 energies were too low, by 0.45 eV on average (17%; DD-r²SCAN's missed by 12% and HISS's by 11%) and by up to 1.3 in ZnO, though changes over 0.2 eV within a host all had the right sign. Ten widths in GaN were within 11% on average, but their order was unreliable.", "cross_sections": "Missed badly. 30 of 44 got a value. The 16 that release under three times their relaxation energy were off by a median factor of 10, and by up to 10⁵. The other 14 were off by a median factor of about 6,000, and by up to 10¹⁰ or more, nearly all too low, as were all 7 at attractive centres.", "barriers": "Missed. The cross-sections' own had a value for only 11, which missed by 0.02 eV on average, or as much as their size. Of the 16 classical barriers on the curves, 8 were under 0.1 eV, and the rest were 0.12 to 2.3 eV. So a high barrier or a small cross-section here doesn't show that the real capture is slow."}, "known_error": "A random sample, of 69 levels of 25 defects, was repeated in HSE06 in a cell about twice as large, at one k-point. In gaps over 2 eV the levels moved by 0.3% of the gap on average, the relaxation energies by 1.5% of their mean and the barriers by 5% of theirs. In narrower gaps those were 1.3%, 7% and 27%, the last mostly in a few cases. Cross-sections typically moved under twofold, but at worst by over 10⁵ (in Ge). By the later, fuller set of those repeats, about one in nine distances between the minima, and one in seven Huang–Rhys factors, moved by 10% or more. Searching 26 crossings in all coordinates changed their barriers by about 20% of their mean, and lowered 5 by over 0.1 eV. In a small cell, VASP's HSE06 repeated 172 sums of the two relaxation energies to 0.3% of their mean in the wider gaps, and to 0.5% in the narrower. In one more it ended in another electronic state, and was 55% higher. A barrier that rests on an extended curve is rough. Searching 47 defects again, with three times the random moves, found a state that was over 0.1 eV lower at 5 of their 154 stable charges (3%), all in oxides.", "definitions": "Q is the mass-weighted distance along the straight line from the higher charge's minimum (x = 0) to the lower's (x = 1). A charge's relaxation energy is its energy at the other's structure above its own minimum. Its phonon energy is from the cell's curvature along Q about that minimum, and its Huang–Rhys factor counts the phonons in its relaxation. A barrier on the curves is the least classical energy at which the two states meet, with the carrier at its band's edge. Tunnelling or a crossing off the line can make a real activation energy far lower, and a repulsive centre's field adds to it. Marcus's is (released − λ)²/4λ, for the mean relaxation energy λ, where the two are within twofold. A capture is inverted if it releases more than the final charge's relaxation energy. Light's energies are vertical ones, between the level and that band's edge. They're given where they lie in the gap and both charges keep the carrier on the defect, and don't show that it glows. A width is at half height, for a Gaussian. It takes one vibration along the line for all those in the cell, and so is narrower than they would give wherever soft and stiff ones both take part. A cross-section is for direct capture by many phonons alone, into one final structure, and is the coefficient over √(3kT/m), with the density-of-states mass. It leaves out capture through excited or hydrogen-like states, other vibrations, Auger capture and light, so a real one can be far larger. The carrier is taken to be in its band, though many oxides trap holes by themselves. A host's atom between the sites, with an empty site beside it, has sometimes just swung aside by about 1 Å, with its bonds whole. A small v is a vacancy.", "notes_with_values_in_HSE06_unless_they_name_another_method": ["Some of these results are doubtful; see the notes after them."], "band_gap_eV": {"HSE06": 5.77, "DD-r²SCAN": 6.95, "HISS": 6.62, "r²SCAN": 4.99}, "level_above_valence_band_eV": {"HSE06": 4.38, "DD-r²SCAN": 5.09, "HISS": 5.25, "r²SCAN": 3.63}, "distance_between_the_minima_u½Å": {"HSE06": 3.02, "DD-r²SCAN": 3.0, "HISS": 6.58, "r²SCAN": 2.68}, "longest_move_of_an_atom_Å": {"HSE06": 0.33, "DD-r²SCAN": 0.33, "HISS": 0.81, "r²SCAN": 0.45}, "part_of_each_relaxation_energy_from_ions_beyond_the_cell_eV": 0.21, "states": [{"charge": -1, "net_spin_μB": 3, "structure_in_HSE06": "One Fe lies between the sites, with 7 N at 2.31 to 2.93 Å and 4 Si at 2.41 to 2.80 Å. Of the host's other atoms, these have drawn together: N–Si from 3.11 to 1.99 Å.", "relaxation_energy_eV": {"HSE06": 1.28, "DD-r²SCAN": 1.3, "HISS": 1.51, "r²SCAN": 1.4}, "phonon_energy_meV": {"HSE06": 35, "DD-r²SCAN": 36, "HISS": 20, "r²SCAN": 35}, "Huang_Rhys_factor": {"HSE06": 32.0, "DD-r²SCAN": 32.0, "HISS": 67.0, "r²SCAN": 36.0}}, {"charge": -2, "net_spin_μB": 2, "structure_in_HSE06": "One Fe lies between the sites, with 4 Si at 2.29 to 2.42 Å and 4 N at 2.36 to 2.78 Å. Of the host's other atoms, these have drawn together: N–Si from 3.11 to 1.88 Å.", "relaxation_energy_eV": {"HSE06": 1.22, "DD-r²SCAN": 1.22, "HISS": 1.15, "r²SCAN": 1.71}, "phonon_energy_meV": {"HSE06": 37, "DD-r²SCAN": 37, "HISS": 25, "r²SCAN": 67}, "Huang_Rhys_factor": {"HSE06": 29.0, "DD-r²SCAN": 29.0, "HISS": 40.0, "r²SCAN": 24.0}}], "electron_capture": {"reaction": "Fe_i(-1) + e⁻ → Fe_i(-2)", "centre": "repulsive", "energy_released_eV": {"HSE06": 1.39, "DD-r²SCAN": 1.86, "HISS": 1.37, "r²SCAN": 1.35}, "barrier_rests_on_an_extended_curve_in": "HSE06, DD-r²SCAN and HISS", "barrier_on_the_curves_eV": {"HSE06": 0.01, "DD-r²SCAN": "0.1 to 0.2, by where the extension begins", "HISS": 0.03, "r²SCAN": 0.03}, "Marcus's_barrier_eV": {"HSE06": 0.0, "DD-r²SCAN": 0.07, "HISS": 0.0, "r²SCAN": 0.01}, "emitted_light_eV": {"HSE06": 0.17, "DD-r²SCAN": 0.64, "HISS": 0.23}, "its_width_at_0_K_eV": {"DD-r²SCAN": 0.51}, "absorbed_light_that_frees_the_carrier_eV": {"HSE06": 2.67, "DD-r²SCAN": 3.16, "HISS": 2.88, "r²SCAN": 2.76}, "no_cross_section": "No usable electron–phonon coupling was obtained."}, "hole_capture": {"reaction": "Fe_i(-2) + h⁺ → Fe_i(-1)", "centre": "attractive", "energy_released_eV": {"HSE06": 4.38, "DD-r²SCAN": 5.09, "HISS": 5.25, "r²SCAN": 3.63}, "barrier_rests_on_an_extended_curve_in": "HSE06, DD-r²SCAN, HISS and r²SCAN", "barrier_on_the_curves_eV": {"HSE06": "over 2.5", "DD-r²SCAN": "over 2.5", "HISS": "over 2.5"}, "Marcus's_barrier_eV": {"HSE06": 1.95, "DD-r²SCAN": "over 2.5", "HISS": "over 2.5", "r²SCAN": 0.69}, "emitted_light_eV": {"HSE06": 3.1, "DD-r²SCAN": 3.79, "HISS": 3.74, "r²SCAN": 2.23}, "its_width_at_0_K_eV": {"r²SCAN": 0.59}, "absorbed_light_that_frees_the_carrier_eV": {"HSE06": 5.6, "DD-r²SCAN": 6.31, "HISS": 6.4}, "doubts_on_the_cross_section": "In HSE06 the capture releases over three times its relaxation energy, where one vibration gives far too little, and other routes usually take over. The coupling along the line is very weak, as it is where symmetry forbids it, so other vibrations, or a band just past the edge, may carry the capture. An attractive centre often captures much faster through its hydrogen-like states.", "direct_multiphonon_cross_section_at_300_K_cm²": {"HSE06": "under 1e-24", "DD-r²SCAN": "under 1e-24"}, "in_HSE06": {"coupling_eV_per_u½Å": 0.002, "coupling_taken_at": "Fe_i(-1)", "Sommerfeld_factor_at_300_K": 41.0}}, "agreement_between_methods": {"the_level_lies": {"in the gap's upper half": "HSE06, DD-r²SCAN, HISS and r²SCAN"}, "the_lower_barrier_on_the_curves_is": {"the electron's": "HSE06, HISS and r²SCAN"}, "the_electron's_capture_is": {"inverted": "HSE06, DD-r²SCAN and HISS", "not inverted": "r²SCAN"}, "the_hole's_capture_is": {"inverted": "HSE06, DD-r²SCAN, HISS and r²SCAN"}, "range_of_λ_among_the_hybrids_as_percent_of_its_mean": 6}, "atoms_in_HSE06": {"orbital_that_takes_the_carrier": "By Löwdin's projections at x = 0.5 and one k-point, which can make like atoms differ, it has 49% on Fe1 (mostly d), 14% on Si3 (mostly p) and 6% on N4 (mostly p), and 2% on the half of the atoms that is furthest from the defect.", "bonds_and_near_distances_that_change_most_Å_from_-1_to_-2": ["Si3–Fe1 2.800 → 2.421", "N3–Fe1 2.549 → 2.365", "Si2–Fe1 2.460 → 2.288", "Si1–Fe1 2.442 → 2.288", "N2–Fe1 2.509 → 2.365", "N1–Fe1 2.307 → 2.442"], "columns": "atom | place at x = 0, in Å from the defect's middle | move to x = 1, in Å | moments at x = 0 and 1, in μB | Bader charges likewise", "nearest_atoms": ["Fe1 | 0.00 0.00 0.00 | -0.20 0.11 -0.03 | 2.86 2.32 | 0.40 -0.20", "N1 | 1.70 1.55 -0.03 | 0.04 0.04 0.00 | 0.02 0.01 | -2.37 -2.38", "Si1 | -1.99 0.71 1.23 | -0.03 -0.04 0.02 | -0.03 -0.08 | 2.59 2.69", "Si2 | -1.98 0.71 -1.28 | -0.04 -0.04 -0.02 | -0.03 -0.08 | 2.58 2.69", "N2 | -0.62 1.93 1.47 | 0.01 -0.02 -0.03 | 0.02 0.01 | -2.36 -2.34", "N3 | -0.62 1.94 -1.53 | 0.01 -0.03 0.03 | 0.02 0.01 | -2.36 -2.34", "Si3 | -1.95 -2.00 -0.03 | 0.18 0.27 0.00 | 0.03 -0.05 | 3.14 2.75", "N4 | -2.81 -0.48 -0.03 | -0.13 0.12 0.00 | 0.00 -0.08 | -2.35 -2.37", "N5 | -0.99 -2.32 1.40 | -0.03 -0.11 0.06 | 0.03 -0.01 | -2.39 -2.38", "N6 | -1.00 -2.33 -1.46 | -0.02 -0.10 -0.06 | 0.03 -0.01 | -2.40 -2.38"]}, "curves_in_HSE06": {"columns": "x | Q in u½Å | the cell's energy in eV above its own minimum, of Fe_i(-1) | of Fe_i(-2). Brackets mark a point that the curve leaves out, as one charge's electrons are changing their state there or before it, and a dash one that wasn't obtained.", "points": ["-1.25 | -3.79 | 2.606 | –", "-0.94 | -2.84 | 1.411 | –", "-0.64 | -1.92 | 0.619 | –", "-0.34 | -1.02 | 0.165 | (1.588)", "0.00 | 0.00 | 0.000 | 1.019", "0.25 | 0.76 | 0.079 | 0.623", "0.50 | 1.51 | 0.301 | 0.303", "0.75 | 2.27 | 0.659 | 0.083", "1.00 | 3.02 | (1.070) | 0.000", "1.33 | 4.03 | (1.787) | 0.184", "1.59 | 4.81 | (2.650) | 0.627", "1.86 | 5.61 | (3.890) | 1.421", "2.13 | 6.43 | (5.544) | 2.618"]}, "host_crystal": {"primitive_cell_Å": ["0.0000 0.0000 -2.9061", "3.8027 -6.5865 0.0000", "-7.6055 0.0000 0.0000"], "supercell_matrix": [[0, 2, 1], [0, 1, -1], [-4, -1, 0]], "nearest_image_Å": 13.2, "means_over_directions_in_r²SCAN": {"optical_permittivity": 4.02, "static_permittivity": 7.75, "mean_longitudinal_optical_phonon_meV": 130}, "masses_of_one_band_and_valley_in_HSE06": {"electron": {"density_of_states": 0.71, "harmonic_mean": 0.47}, "hole": {"density_of_states": 1.0, "harmonic_mean": 0.96}}}, "notes_on_the_results": {"notes_with_values_in_HSE06_unless_they_name_another_method": ["This Fe_i(-1) lies 0.61 eV above the lowest that was found at that charge, and so is metastable. The level between the two charges' lowest states is at 4.99 eV from the valence band's edge.", "At the other charge's structure Fe_i(-1) has a lower electronic state than the one whose values are given: by 0.10 eV in r²SCAN (net spin 1 μB).", "At the other charge's structure Fe_i(-2) has a lower electronic state than the one whose values are given: by 0.11 eV in DD-r²SCAN (net spin 4 μB) and 0.15 eV in HISS (net spin 4 μB).", "In HSE06, DD-r²SCAN and HISS the carrier changes its orbital on the defect between the minima. The curves keep to one orbital, so barriers beyond that change are less sure.", "In HISS and r²SCAN an atom ended over 0.25 Å from its start, so the values are for another structure than HSE06's.", "In HISS an atom moves by over 0.6 Å, so one straight vibration describes the change only roughly."]}, "run_times": ["HSE06 relaxation and search for lower electronic states in our DFT code, 4 runs (169 atoms): 27 to 49 s each on one H100.", "HSE06 in our DFT code: both charges' relaxations, the points of both curves, and the searches for lower electronic states (169 atoms): 221 s on one H100.", "HSE06 relaxation of the perfect supercell, and band edges in the primitive cell, in our DFT code (168 atoms): 27 s on one H200.", "HSE06 electron–phonon couplings with the band edges in our DFT code (169 atoms): 79 s on one H100.", "DD-r²SCAN in our DFT code: both charges' relaxations, the points of both curves, and the searches for lower electronic states (169 atoms): 269 s on one H100.", "DD-r²SCAN relaxation of the perfect supercell, and band edges in the primitive cell, in our DFT code (168 atoms): 17 s on one H200.", "HISS in our DFT code: both charges' relaxations, the points of both curves, and the searches for lower electronic states (169 atoms): 365 s on one H100.", "HISS relaxation of the perfect supercell, and band edges in the primitive cell, in our DFT code (168 atoms): 37 s on one H200.", "r²SCAN in our DFT code: both charges' relaxations, the points of both curves, and the searches for lower electronic states (169 atoms): 696 s on 32 vCPUs (Intel Xeon).", "r²SCAN relaxation of the perfect supercell, and band edges in the primitive cell, in our DFT code (168 atoms): 12 s on 32 vCPUs (AMD EPYC)."]}